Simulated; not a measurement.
{"formula": "SrLa4ON4", "space_group": "I4/m", "property": "electric field gradients and quadrupole couplings", "method": {"name": "r²SCAN", "program": "dft", "known_error": "In our tests on 74 crystals, 83 quadrupole couplings of various elements lay typically 10% from the measured ones, and within 25% four times in five, though small ones can be far off."}, "notes": ["The gradients are for atoms at rest. Vzz is the tensor's principal value of largest size. A coupling is the size of eQVzz/h, for the isotope's tabulated quadrupole moment Q (Stone, IAEA, INDC(NDS)-0833, 2021)."], "values": {"sites": {"Sr": {"Vzz_1e21_V_per_m2": 2.58, "asymmetry": 0.0, "isotope": "87Sr", "quadrupole_coupling_size_MHz": 19.0, "highest_NQR_line_MHz": 3.17}, "La": {"Vzz_1e21_V_per_m2": 9.47, "asymmetry": 0.55, "isotope": "139La", "quadrupole_coupling_size_MHz": 47.2, "highest_NQR_line_MHz": 9.79}, "O": {"Vzz_1e21_V_per_m2": 0.29, "asymmetry": 0.0, "isotope": "17O", "quadrupole_coupling_size_MHz": 0.176, "highest_NQR_line_MHz": 0.053}, "N": {"Vzz_1e21_V_per_m2": 0.5, "asymmetry": 0.02, "Vzz_axis": "at right angles to c", "isotope": "14N", "quadrupole_coupling_size_MHz": 0.246, "highest_NQR_line_MHz": 0.186}}}, "structure": {"cell": {"a": 8.378, "c": 5.26}, "sites": [["Sr", "2a", 0, 0, 0], ["La", "8h", 0.1967, 0.3998, 0], ["O", "2b", 0, 0, 0.5], ["N", "8h", 0.1035, 0.6848, 0]], "relaxed_in": "r²SCAN", "starting_structure": "a calculated one, made by putting other elements into a structure from the Materials Project or the Crystallography Open Database and relaxing it with the learned potential PET-OMat"}, "ground_state": {"method": "r²SCAN", "program": "dft", "energy_above_hull_meV_per_atom": 20, "magnetic_order": "none"}, "notes_on_the_results": {"notes": ["Among the atoms of N, Vzz lies along 2 different directions.", "By Löwdin's projections, N's p orbital along the axis of Vzz holds 1.39 electrons, and the two across it 1.39 each on average. These counts move charge from anions to cations, so they compare only between sites with like neighbours, and to about 0.03 electron. In our tests an imbalance of under 0.2 electron followed the gradient poorly.", "The remaining notes are on the crystal's structure and ground state.", "At its size, the gap in r²SCAN is typically 20 to 40% too narrow, by our tests, and can be under half the real one."]}, "run_times": {"this_property": ["r²SCAN single point with electric field gradients (10 atoms, 256 k-points): 13 s on 4 vCPUs (AMD EPYC).", "r²SCAN single point (10 atoms, 256 k-points): 15 s on 4 vCPUs (AMD EPYC).", "Together these used 1.9 vCPU-minutes."]}}